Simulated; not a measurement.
{"step": "N(CH3)2* → CH3NCH2* + H*", "face": "ε-TaN(10-11)", "about": "Part of a network of reactions for the thermal atomic layer deposition of TaN on itself. The slab was cut from the crystal at rev-vdW-DF2's lattice (a = 5.210, c = 2.913 Å), and is 9.2 Å thick, with its lowest 58% of atoms held and N outermost. In rev-vdW-DF2 it had the lowest surface energy of 12 endings with the film's own formula, of 4 low-index faces that aren't polar, each in its smallest cell. In rev-vdW-DF2's tests of this slab with Cl, CO and an adatom, a finer k-mesh than the energies' moved an energy of adsorption by up to 0.02 eV (0.7%), a wider cell (where the site was the same) by 0.006 eV (0.3%), and more held layers by 0.03 eV (1.1%), where the percentages are of those energies' mean size. Vibrations are taken on a rigid slab, so by the reduced mass the stretch of a bond to one of its N, other than H's, can be a quarter or more too low. The film is taken to be this form of the crystal, though it may grow in another, or be amorphous.", "method": "Plane-wave PAW DFT in our DFT code. rev-vdW-DF2 made the structures and vibrations, from starts that learned potentials proposed, and r²SCAN+rVV10, optB88-vdW and RPBE are single points on those structures. optB88-vdW is close kin to rev-vdW-DF2, so their agreement shows little, and RPBE has no dispersion, so it binds large fragments too weakly. A star marks what is adsorbed. Each fragment is alone in its cell on a clean face, where a film that grows is crowded and rough. Energies are electronic, with no zero-point energy unless they say so. The slab is Ta48N48, with its lowest 56 atoms held, in a cell of 1.12 nm² by 25 Å, with a dipole correction. Its k-mesh is 2×2 shifted for structures and 3×3 shifted for energies, which are extrapolated from a Gaussian smearing of 0.2 eV. Each energy had a search for lower electronic states. rev-vdW-DF2's also tested for a magnet, and the other methods have spin only where it found one. Wavenumbers are with the slab held still, so by the reduced mass the stretch of a bond to one of its atoms is too low, by up to about half where that atom is much the lighter. Reactants and products are each at their lowest found, and apart, from runs that aren't among those timed here. Atoms count as bonded within 1.22 times the sum of their covalent radii plus 0.1 Å, and hollows of different stacking aren't told apart.", "search": "The learned potential PET-MAD began 18 scans and 40 guesses with the bonds half made, and refined the lowest, which it also tried at 24 other places. Another learned potential climbed from 32 copies of the lowest tops. DFT tried 3 of the lowest paths, and a lower one may exist. Moves between sites and conformers are taken to be faster than the step. One calculator jumped between all these structures, which is the likely cause of any warning on its trajectory's energy.", "known_errors": ["Against 15 barriers of small molecules on Ru, Rh, Ir and NiAl, derived from measurements (three are those of functionals that match molecular beams, one of them RPBE), the mean absolute error was 0.41 eV (46% of the mean size) in rev-vdW-DF2, 0.50 (55%) in r²SCAN+rVV10, 0.35 (39%) in optB88-vdW and 0.16 (18%) in RPBE. On average rev-vdW-DF2 put the 7 from the gas 0.56 eV (77%) too low, the 5 splittings on the surface 0.29 eV (31%) too low and the 3 recombinations 0.28 eV (22%) too high. In rev-vdW-DF2, 29 differences between them of over 0.2 eV (0.87 on average) were 58% off, and 86% had the right sign. So rev-vdW-DF2 missed our pass mark (0.2 eV and 25%, with differences under 50% off and 85% right in sign). RPBE met it. Trends between faces are barely tested. No measured case had a halogen, a precursor or a large ligand, or was on Mo or a silicide.", "A random 162 steps were searched again on PET-MAD alone, about three times as hard and from another seed. In rev-vdW-DF2 its top was over 0.1 eV lower (about 14% of a typical barrier) in 24, and that much higher in 11. Only 10 of the lower ones were converged saddles that lead to the products, and those were at most 0.5 eV lower.", "As a test of the program alone, VASP made r²SCAN+rVV10 single points on the same structures for 1099 steps of smaller fragments without spin. Its barriers differed from our DFT code's by a mean 0.004 eV (0.6% of their mean size), and by at most 0.03."], "outcome": "The top is a saddle that was converged on DFT's forces, with a negative curvature along its mode. DFT relaxations from its two sides gave the structures before and after it. Those could stop at 0.05 eV/Å, so either may be a shelf and no true minimum.", "top_above_the_reactants_eV": {"rev-vdW-DF2": 0.94, "r²SCAN+rVV10": 1.02, "optB88-vdW": 1.0, "RPBE": 1.09, "range": "0.15 eV, 15% of their mean size (0.08 eV without RPBE)"}, "reaction_energy_eV": {"rev-vdW-DF2": -1.17, "r²SCAN+rVV10": -1.27, "optB88-vdW": -1.09, "RPBE": -0.79, "range": "0.48 eV, 44% of their mean size (0.18 eV without RPBE)", "signs": "agree"}, "rates": {"about": "By transition-state theory, at kT/h over the highest in free energy of the top and the two sides, with no tunnelling, diffusion or count of equivalent paths. Where two fragments meet, a constant is per site, and is to be multiplied by both coverages. The adsorbate's atoms vibrate harmonically on a rigid slab, with imaginary modes and those under 50 cm⁻¹ raised to that, which understates the entropy of what is loosely bound.", "°C": [200, 300, 400], "forward": {"rev-vdW-DF2_zero_point_change_to_the_top_eV": -0.15, "rev-vdW-DF2_prefactor_over_the_top_at_300_°C_per_s": "2.6e+12", "log10_rate_constant_per_s": {"rev-vdW-DF2": [3.9, 5.5, 6.5], "r²SCAN+rVV10": [3.2, 4.8, 6.0], "optB88-vdW": [3.4, 5.0, 6.1], "RPBE": [2.4, 4.2, 5.4], "range": [1.5, 1.3, 1.1], "range_without_RPBE": [0.7, 0.7, 0.5]}}, "backward": {"rev-vdW-DF2_zero_point_change_to_the_top_eV": -0.04, "rev-vdW-DF2_prefactor_over_the_top_at_300_°C_per_s": "2.5e+13", "log10_rate_constant_per_s": {"rev-vdW-DF2": [-8.7, -4.8, -2.0], "r²SCAN+rVV10": [-10.6, -6.4, -3.4], "optB88-vdW": [-8.4, -4.6, -1.8], "RPBE": [-6.3, -2.8, -0.3], "range": [4.3, 3.6, 3.1], "range_without_RPBE": [2.2, 1.8, 1.6]}}}, "in_rev-vdW-DF2": {"apart": {"N(CH3)2*": "N to 1 Ta", "CH3NCH2*": "C to 2 Ta; N to 2 Ta", "H*": "H to 2 Ta"}, "along_the_path": {"before": {"eV_against_the_top_on_the_structures_mesh": -0.94, "parting_C6–H8_Å": 1.1, "bonded": "N to 1 Ta"}, "top": {"eV_against_the_top_on_the_structures_mesh": 0.0, "parting_C6–H8_Å": 1.78, "bonded": "N to 1 Ta; C to 1 Ta; H to 2 Ta"}, "after": {"eV_against_the_top_on_the_structures_mesh": -0.64, "parting_C6–H8_Å": 2.84, "bonded": "N to 1 Ta; H to 2 Ta"}}, "at_the_top": {"bonds_to_the_slab_Å": {"N5–Ta(s)": [2.11], "C6–Ta(s)": [2.51], "H8–Ta(s)": [1.94, 2.01]}, "own_bonds_Å": {"C1–H2": 1.1, "C1–H3": 1.1, "C1–H4": 1.09, "C1–N5": 1.46, "N5–C6": 1.35, "C6–H7": 1.09, "C6–H9": 1.1}, "bader_charge_e": -0.63, "bader_charges_e": {"C1": 0.34, "H2": 0.01, "H3": 0.01, "H4": 0.04, "N5": -1.17, "C6": 0.4, "H7": 0.07, "H8": -0.38, "H9": 0.04}, "work_function_eV": {"clean": 4.28, "with_it": 3.81}, "d_band_centre_of_the_bonded_atoms_when_clean_eV": 0.93, "largest_move_of_a_slab_atom_Å": 0.16, "wavenumbers_cm-1": "267i 89 120 160 181 246 300 470 490 598 863 944 1057 1077 1112 1186 1311 1375 1394 1415 1437 1455 2905 2939 2959 3041 3051", "structure_Å": "C1 0.00 0.00 2.26; H2 0.03 0.58 3.20; H3 -0.24 -1.05 2.51; H4 -0.80 0.40 1.63; N5 1.29 0.12 1.60; C6 2.29 -0.73 1.92; H7 3.30 -0.34 2.05; H8 2.82 -1.41 0.37; H9 2.05 -1.69 2.41; Ta(s) 1.90 0.10 -0.41; Ta(s) 3.21 -2.55 -1.24"}}, "run_times": ["a search for a fragment's poses with the learned potential PET-MAD (105 atoms): 527 s on 16 vCPUs (AMD EPYC).", "a search for a step's saddles with the learned potential PET-MAD (105 atoms): 702 s on 16 vCPUs (Intel Xeon).", "rev-vdW-DF2 search for a saddle and its ends in our DFT code, with the learned potential PET-MAD choosing the steps, 2 runs (105 atoms): 635 to 1,412 s each on 16 vCPUs (AMD EPYC, Intel Xeon).", "rev-vdW-DF2 relaxation of a slab in our DFT code (96 atoms): 72 s on 16 vCPUs (AMD EPYC).", "rev-vdW-DF2 single point on a slab in our DFT code, with a search for lower electronic states, 3 runs (96 to 105 atoms): 51 to 1,028 s each on 16 vCPUs (AMD EPYC, Intel Xeon).", "r²SCAN+rVV10 single point on a slab in our DFT code, with a search for lower electronic states, 2 runs (96 to 105 atoms): 285 to 514 s each on 16 vCPUs (AMD EPYC, Intel Xeon).", "optB88-vdW single point on a slab in our DFT code, with a search for lower electronic states, 2 runs (96 to 105 atoms): 78 to 185 s each on 16 vCPUs (AMD EPYC, Intel Xeon).", "RPBE single point on a slab in our DFT code, with a search for lower electronic states, 2 runs (96 to 105 atoms): 111 to 153 s each on 16 vCPUs (AMD EPYC, Intel Xeon).", "searches for saddles and their ends with a learned potential, and not DFT (105 atoms): 20 s on one shared H100.", "rev-vdW-DF2 force constants of an adsorbate by finite differences in our DFT code, 2 runs (105 atoms): 772 to 1,264 s each on 16 vCPUs (AMD EPYC, Intel Xeon)."]}